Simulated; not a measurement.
{"formula": "Ni2TiSn", "space_group": "Fm-3m", "property": "relaxed structure and ground state", "method": {"name": "PBE+D3", "program": "dft", "in_general": "The crystal is relaxed with density functional theory in a plane-wave PAW code, using PBE+D3, with spin. That is PBE, a GGA functional, with the D3(BJ) correction for dispersion forces. DFT starts from a learned potential's guess (PET-MAD or PET-OMat) where that lies near the starting structure, and from the starting structure too where the guess goes far. A few collinear magnetic orders are tried wherever a moment survives, and the relaxation keeps the starting symmetry unless such an order lowers it. All this is at 0 K, for perfectly ordered crystals, without zero-point energy, spin–orbit coupling or a Hubbard U."}, "structure": {"cell": {"a": 6.047}, "sites": [["Ni", "8c", 0.25, 0.25, 0.25], ["Ti", "4a", 0, 0, 0], ["Sn", "4b", 0.5, 0.5, 0.5]], "relaxed_in": "PBE+D3", "starting_structure": "a measured one from the Crystallography Open Database", "before_relaxation": {"space_group": "Fm-3m", "cell": {"a": 6.089}, "sites": [["Ni", "8c", 0.25, 0.25, 0.25], ["Ti", "4a", 0, 0, 0], ["Sn", "4b", 0.5, 0.5, 0.5]]}}, "values": {"volume_Å3_per_atom": 13.82, "density_g_per_cm3": 8.53, "formation_energy_eV_per_atom": -0.486, "band_gap_eV": 0.0, "magnetic_order": "none"}, "measured": ["Measured at an unlisted temperature: a = 6.089 Å (Jeitschko, Metallurgical Transactions 1, 3159, 1970; COD 1538588). The relaxed volume is 2.1% smaller."], "notes_on_the_results": {"notes": ["Relaxed Ni₂TiSn: space group Fm-3m, 4 atoms in the primitive cell, 13.82 Å³ per atom, 8.53 g/cm³", "Neighbours: Ni has 4 Ti at 2.62 Å, 4 Sn at 2.62 Å and 6 Ni at 3.02 Å. Ti has 8 Ni at 2.62 Å and 6 Sn at 3.02 Å. Sn has 8 Ni at 2.62 Å and 6 Ti at 3.02 Å.", "Formation energy: −0.486 eV per atom, from ferromagnetic fcc Ni (space group Fm-3m), ω-Ti (space group P6/mmm; PBE+D3 puts this form 15 meV per atom lower than hcp Ti) and white Sn (space group I4_1/amd; PBE+D3 puts this form 49 meV per atom lower than grey Sn).", "Magnetism: no moments. No lower state came from starting with parallel or opposed spins.", "Band gap (PBE+D3): none, so it is a metal. The density of states at the Fermi level, averaged over about 0.1 eV, is 0.62 per eV per atom."]}, "run_times": {"this_calculation": ["PBE+D3 single point, 7 runs: from 3 s (4 atoms, 8×8×8 k-mesh, light settings) to 6 s (8 atoms, 256 k-points, spin-polarised, light settings) on 4 vCPUs, summing to 30 s.", "PBE+D3 relaxation, 2 runs (4 atoms): 5 s (9×9×9 k-mesh, 5 steps) and 10 s (16×16×16 k-mesh, 4 steps) on 4 vCPUs (Intel Xeon).", "PBE+D3 single point with band energies (4 atoms, 9×9×9 k-mesh, bands at 132 k-points): 5 s on 4 vCPUs (AMD EPYC).", "s-dftd3, D3 dispersion energies at several volumes (4 atoms): 1 s on 4 vCPUs (Intel Xeon).", "Together these used 3.4 vCPU-minutes."]}}